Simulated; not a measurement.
{"formula": "C2H6O2S", "space_group": "Cmcm", "property": "band gap under pressure", "method": {"name": "r²SCAN+rVV10, from cells of slightly less and more volume with the shape and atoms relaxed, at 0 K", "program": "dft", "known_error": "In our tests of r²SCAN on nine mostly stiff crystals without moments, the gap's dE/d ln V was on average 1.0 eV from the measured one and its dE/dP 7 meV per GPa, though a soft crystal's error per GPa can be many times that."}, "notes": ["Its molecules, chains or layers are only weakly bound to one another, so the modulus, and any slope per GPa, is rough.", "The remaining notes are on the crystal's structure and ground state.", "In a crystal of molecules, the gap in r²SCAN+rVV10 was typically 35 to 45% narrower than by G₀W₀ in our tests."], "structure": {"cell": {"a": 7.036, "b": 7.903, "c": 7.06}, "sites": [["C", "8f", 0, 0.2172, 0.0541], ["H", "8f", 0, 0.2963, 0.5725], ["H", "16h", 0.1275, 0.1394, 0.0607], ["O", "8g", 0.1756, 0.4519, 0.25], ["S", "4c", 0, 0.3548, 0.25]], "relaxed_in": "r²SCAN+rVV10", "starting_structure": "a measured one, of the deuterated compound, from the Crystallography Open Database"}, "values": {"gap_slope_with_pressure_meV_per_GPa": 99.9, "gap_slope_with_log_volume_eV": -1.39, "least_direct_gap_slope_with_log_volume_eV": -1.39, "hydrostatic_bulk_modulus_GPa": 13.9}, "ground_state": {"method": "r²SCAN+rVV10", "program": "dft", "energy_above_hull_meV_per_atom": 149, "band_gap_eV": 6.85, "magnetic_order": "none"}, "notes_on_the_results": {"notes": ["With 2% less and more volume (steps of 0.02 in ln V), and the shape and atoms relaxed, the pressure changes by +0.30 and −0.26 GPa, which is a bulk modulus of 13.9 GPa. Each 1% of volume changes a by 0.34%, b by 0.17% and c by 0.50%.", "The r²SCAN+rVV10 gap changes by +24 meV when squeezed and by −32 meV when stretched, so dE/d ln V is −1.39 eV and dE/dP is 99.9 meV per GPa.", "The gap stays direct, so the least direct gap has nearly the same slope."]}, "run_times": {"this_property": ["r²SCAN+rVV10 relaxation in a fixed cell, 6 runs (22 atoms, 192 k-points): from 8 s (1 step) to 22 s (6 steps) on 16 vCPUs (Intel Xeon), summing to 95 s.", "r²SCAN+rVV10 single point with band energies, 3 runs (22 atoms, 60 k-points): from 8 s (bands at 42 k-points) to 10 s (bands at 40 k-points) on 16 vCPUs (Intel Xeon), summing to 27 s.", "Together these used 33 vCPU-minutes."]}}